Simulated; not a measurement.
{"formula": "TaW3", "space_group": "Immm", "property": "surface energy and work function", "of": {"face": "(0 1 1)", "terminations": ["W, with W at 1.00 Å and Ta at 2.02 Å beneath it as cut", "W, with Ta at 1.02 Å beneath it as cut"]}, "method": {"name": "r²SCAN on a slab", "program": "dft", "known_error": "In our r²SCAN tests, work functions were 0.2 eV too low on average and up to 0.7 (37 faces of 16 crystals), and five elements' mean surface energies within 21% of measurement; compounds' are untested."}, "notes": ["The surface stress is rough: in our test on one face of a metal, it went from 0.8 to 1.9 N/m with the mesh and the thickness.", "The cut breaks 37.1 W–W (2.74 to 3.22 Å) and 24.7 Ta–W (2.77 to 3.17 Å) bonds per nm², for the two new faces together.", "The slab's two sides differ, so its energy and stress are their means, and any pair of numbers is in the order of the terminations.", "The slab is bare and stoichiometric. A learned potential (PET-OMat) chose its cut and starting positions, from which r²SCAN relaxed it, with its middle held. A reconstruction may have been missed, and no other thickness was tried.", "The values leave out spin–orbit coupling."], "values": {"mean_surface_energy_J_per_m2": 3.97, "work_function_eV": [4.01, 4.08], "mean_tensile_surface_stress_averaged_over_directions_N_per_m": 2.8, "outer_atoms_move_out_from_slab_middle_A": [{"W": -0.18}, {"W": -0.24}]}, "structure": {"cell": {"a": 3.196, "b": 4.516, "c": 9.052}, "sites": [["Ta", "2a", 0, 0, 0], ["W", "2c", 0.5, 0.5, 0], ["W", "4j", 0.5, 0, 0.2535]], "relaxed_in": "r²SCAN", "starting_structure": "a calculated one from the Open Quantum Materials Database", "slab": {"atoms": 16, "thickness_A": 16.2, "surface_cell": {"a": 3.2, "b": 5.3, "gamma": 72.5}}}, "ground_state": {"method": "r²SCAN", "program": "dft", "energy_above_hull_meV_per_atom": 5, "magnetic_order": "none"}, "notes_on_the_results": {"notes": ["Another cut of this face gives 3.86 J/m², as the mean of its two sides."]}, "run_times": {"this_property": ["The learned potential PET-OMat, first guess at the structure, which DFT may not use (4 atoms): 8 s on 4 vCPUs (AMD EPYC).", "The learned potential PET-OMat, screening and relaxations of candidate slabs, 4 runs (at most 112 atoms): from 23 s (1 face) to 76 s (13 faces) on 16 vCPUs (AMD EPYC), summing to 2.8 min.", "r²SCAN relaxation in a fixed cell (12 atoms, 96 k-points, cell with vacuum, 5 steps): 53 s on 4 vCPUs (Intel Xeon Platinum 8375C).", "r²SCAN relaxation in a fixed cell (16 atoms, 84 k-points, cell with vacuum, 5 steps): 5 s on one H100 GPU.", "r²SCAN relaxation in a fixed cell, 3 runs (cell with vacuum): from 49 s (16 atoms, 84 k-points, 6 steps) to 70 s (40 atoms, 35 k-points, 6 steps) on 16 vCPUs (AMD EPYC), summing to 3.0 min.", "r²SCAN single point, 4 runs: from 23 s (12 atoms, 204 k-points, cell with vacuum) to 75 s (4 atoms, 3,060 k-points) on 4 vCPUs, summing to 2.9 min.", "r²SCAN single point (16 atoms, 187 k-points, cell with vacuum): 4 s on one H100 GPU.", "r²SCAN single point, 4 runs: from 39 s (8 atoms, 1,694 k-points) to 90 s (40 atoms, 77 k-points, cell with vacuum) on 16 vCPUs (AMD EPYC), summing to 3.8 min.", "Together these used 2.8 vCPU-hours and 9 s of an H100.", "These runs were for 5 cuts of its faces together."]}}